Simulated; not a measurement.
{"formula": "YCrIrO6", "space_group": "P-31c", "property": "band gap and magnetic moments under pressure", "method": {"name": "r²SCAN+U (U = 1 eV on Cr), from cells of slightly less and more volume with the shape and atoms relaxed, at 0 K", "program": "dft", "known_error": "In our tests of r²SCAN on nine mostly stiff crystals without moments, the gap's dE/d ln V was on average 1.0 eV from the measured one and its dE/dP 7 meV per GPa, though a soft crystal's error per GPa can be many times that, and those tests say nothing of a magnet's slopes."}, "notes": ["The slopes leave out spin–orbit coupling, which can change them.", "The remaining notes are on the crystal's structure and ground state.", "The magnetic orders were compared without spin–orbit coupling, which is strong on Ir, and can change which is lowest.", "r²SCAN+U can choose the wrong magnetic order, or give one to a crystal that really has none."], "caution": "Some of these results are doubtful; see the notes after them.", "values": {"gap_slope_with_pressure_meV_per_GPa": -5.6, "gap_slope_with_log_volume_eV": 0.89, "least_direct_gap_slope_with_log_volume_eV": 0.04, "log_moment_slope_with_log_volume": 0.53, "hydrostatic_bulk_modulus_GPa": 157}, "structure": {"cell": {"a": 5.083, "c": 9.688}, "sites": [["Y", "2b", 0, 0, 0], ["Cr", "2c", "1/3", "2/3", 0.25], ["Ir", "2d", "2/3", "1/3", 0.25], ["O", "12i", 0.0027, 0.3631, 0.6405]], "relaxed_in": "r²SCAN+U (U = 1 eV on Cr)", "starting_structure": "a calculated one from the Open Quantum Materials Database"}, "ground_state": {"method": "r²SCAN+U", "program": "dft", "energy_above_hull_meV_per_atom": 46, "band_gap_eV": 0.54, "band_gap_with_spin_orbit_eV": 0.57, "magnetic_order": "antiferromagnetic"}, "notes_on_the_results": {"notes": ["With 2% less and more volume (steps of 0.02 in ln V), and the shape and atoms relaxed, in the same magnetic order, the pressure changes by +3.28 and −3.02 GPa, which is a bulk modulus of 157 GPa. Each 1% of volume changes a by 0.21% and c by 0.58%.", "The r²SCAN+U gap changes by −18 meV when squeezed and by +17 meV when stretched, so dE/d ln V is 0.89 eV and dE/dP is −5.6 meV per GPa.", "The least direct gap changes by −1 meV when squeezed and by +1 meV when stretched, so its dE/d ln V is 0.04 eV and its dE/dP is −0.2 meV per GPa.", "The integral of the spin density's size, which is 0.59 μB per atom, changes by −1.09% when squeezed and by +1.04% when stretched, so d ln m/d ln V is 0.53.", "A slope of under 1 eV in the volume is within the method's error, so even its sign is unsure.", "The remaining notes are on the crystal's structure and ground state.", "The crystal has moments on Ir, which has no U, and in our tests on such compounds the gap in r²SCAN+U was typically a third of HSE06's."]}, "run_times": {"this_property": ["r²SCAN+U relaxation in a fixed cell, 5 runs (18 atoms, 256 k-points, spin-polarised): from 18 s (1 step) to 37 s (4 steps) on 16 vCPUs (AMD EPYC), summing to 2.3 min.", "r²SCAN+U single point with band energies, 3 runs (18 atoms, 256 k-points, bands at 31 k-points, spin-polarised): 18 to 24 s each on 16 vCPUs (AMD EPYC), summing to 60 s.", "Together these used 53 vCPU-minutes."]}}